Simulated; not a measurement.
{"formula": "Tl2S", "space_group": "R3", "property": "relaxed structure and ground state", "method": {"name": "r²SCAN", "program": "VASP 6.6.1", "in_general": "The crystal is relaxed with density functional theory in VASP, a plane-wave PAW code, using r²SCAN, a meta-GGA functional, with spin. DFT starts from a learned potential's guess (PET-MAD or PET-OMat) where that lies near the starting structure, and from the starting structure too where the guess goes far. A few collinear magnetic orders are tried wherever a moment survives, and the relaxation keeps the starting symmetry unless such an order lowers it. All this is at 0 K, for perfectly ordered crystals, without zero-point energy, spin–orbit coupling, a Hubbard U or long-range dispersion forces. VASP gives the energies, forces and stresses, and our own optimiser moves the atoms and the cell, with the stress corrected for the finite cutoff.", "caveats": ["Spin–orbit coupling, which is left out, may narrow this gap. In our tests on 202 insulators with thallium, pooled over methods from PBE and r²SCAN to hybrids and G₀W₀, it took 0.15 eV off the gap in the median, and up to 1.0."]}, "caution": "Some of these results are doubtful; see the notes after them.", "structure": {"cell": {"a": 12.348, "c": 18.781}, "sites": [["Tl", "9b", 0.0836, 0.8723, 0], ["Tl", "9b", 0.0991, 0.5673, 0.9879], ["Tl", "9b", 0.1009, 0.5702, 0.3213], ["Tl", "9b", 0.199, 0.4328, 0.8438], ["Tl", "9b", 0.2129, 0.085, 0.8325], ["Tl", "9b", 0.2109, 0.0854, 0.498], ["S", "3a", 0, 0, 0.1008], ["S", "3a", 0, 0, 0.3969], ["S", "3a", 0, 0, 0.733], ["S", "9b", 0.0015, 0.664, 0.1051], ["S", "9b", 0.003, 0.3374, 0.7269]], "relaxed_in": "r²SCAN", "starting_structure": "a measured one from the Crystallography Open Database", "before_relaxation": {"space_group": "R3", "cell": {"a": 12.15, "c": 18.19}, "sites": [["Tl", "9b", 0.0773, 0.8743, 0], ["Tl", "9b", 0.0935, 0.562, 0.9812], ["Tl", "9b", 0.0948, 0.5679, 0.3122], ["Tl", "9b", 0.1986, 0.426, 0.8494], ["Tl", "9b", 0.2045, 0.0791, 0.8298], ["Tl", "9b", 0.2066, 0.0821, 0.496], ["S", "3a", 0, 0, 0.1146], ["S", "3a", 0, 0, 0.3859], ["S", "3a", 0, 0, 0.7187], ["S", "9b", 0.0025, 0.663, 0.105], ["S", "9b", 0.0099, 0.3425, 0.7248]]}}, "values": {"volume_Å3_per_atom": 30.61, "density_g_per_cm3": 7.97, "formation_energy_eV_per_atom": -0.438, "cohesive_energy_eV_per_atom": 2.8, "band_gap_eV": 1.07, "least_direct_gap_eV": 1.32, "magnetic_order": "none"}, "measured": ["Measured at an unlisted temperature: a = 12.150 Å and c = 18.190 Å (Giester et al., Journal of Solid State Chemistry, 2002; COD 9012277). The relaxed volume is 6.6% larger. In the measured cell, the relaxed fractional coordinates put every atom within 0.30 Å of its measured place. One Tl atom's 2 nearest Tl in the measured crystal lie at a mean of 3.49 Å, and in the relaxed one the same atoms lie at a mean of 3.69 Å. Either the calculation or the measurement may be at fault, since published coordinates are often much less sure than the cell."], "notes_on_the_results": {"notes": ["Relaxed Tl₂S: space group R3, 27 atoms in the primitive cell, 30.61 Å³ per atom, 7.97 g/cm³", "Neighbours: Tl1 and Tl5 have 3 S at 2.86 to 3.00 Å and 1 Tl at 3.64 to 3.65 Å [TlS₃, with angles of 88, 89, 91 and 92°]. Tl2 and Tl4 have 3 S at 2.89 to 3.03 Å and 5 Tl at 3.65 to 3.89 Å. Tl3 has 3 S (1 at 2.89, 1 at 2.90 and 1 at 3.06 Å) and 2 Tl at 3.64 and 3.65 Å [TlS₃, with angles of 89, 90 and 92°]. Tl6 has 3 S (1 at 2.86, 1 at 2.96 and 1 at 2.97 Å) [TlS₃ trigonal pyramid]. S1, S2, S3, S4 and S5 have 6 Tl at 2.86 to 3.06 Å [STl₆ octahedron, angles 74 to 106°].", "The strongest bonds, judged by their lengths, form layers, and the shortest contact between those is Tl–Tl at 3.69 Å.", "DFT ends in this structure from a learned potential's guess. From the starting structure it ends in a similar one, which isn't clearly lower.", "Formation energy: −0.438 eV per atom, from hcp Tl (space group P6_3/mmc) and orthorhombic S₈ (space group Fddd).", "Magnetism: no moments survive from a start with parallel spins.", "Band gap (r²SCAN): 1.07 eV, indirect, from Γ to the zone-boundary point k = (0, 0.5, 1). The least direct gap is 1.32 eV, at a point near k = (0.07, 0.21, 0.42). Spin–orbit coupling, which is left out, may narrow this gap. In our tests on 202 insulators with thallium, pooled over methods from PBE and r²SCAN to hybrids and G₀W₀, it took 0.15 eV off the gap in the median, and up to 1.0. Here k is in the reciprocal axes of the conventional cell."]}, "run_times": {"this_calculation": ["The learned potential PET-MAD, first guess at the structure, which DFT may not use (27 atoms): 13 s on 4 vCPUs (AMD EPYC).", "VASP, r²SCAN single point, 2 runs (27 atoms, 9 k-points, spin-polarised, light settings): 3.5 to 4.0 min each on 16 vCPUs.", "The learned potential PET-OMat, finite-difference Hessian to precondition DFT's relaxation, 5 runs (27 atoms): 14 to 19 s each on 4 vCPUs (AMD EPYC), summing to 86 s.", "VASP, r²SCAN relaxation, 5 runs (27 atoms): from 10 min (4 k-points, 6 steps) to 29 min (32 k-points, 3 steps) on 16 vCPUs, summing to 93 min.", "VASP, r²SCAN single point with band energies (27 atoms, 3×3×3 k-mesh, bands at 146 k-points): 51 min on 16 vCPUs (AMD EPYC).", "Together these used 41 vCPU-hours."]}}